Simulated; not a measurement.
{"formula": "ZrFeIrGa", "space_group": "F-43m", "property": "Bader charges", "method": {"name": "r²SCAN, with Bader's analysis of the density", "program": "our DFT code", "known_error": "In our tests on over 100 crystals, our DFT code's and VASP's mean charges of an element differed by 0.01 e in the median, and by about 0.3 e at most, in perchlorates, where our DFT code's match a calculation with all the electrons."}, "notes": ["A Bader charge is not an oxidation state: in a salt it's usually smaller, and in an alloy it also counts how the atoms share the space.", "Our own script averages the atoms' charges, and gives any maximum of the density on a bond between two like atoms of a non-metal or metalloid to those atoms.", "Electrons between the atoms, as in an electride, count as an atom's unless the density has a maximum there.", "The values leave out spin–orbit coupling.", "The remaining notes are on the crystal's structure and ground state.", "r²SCAN puts the magnetic metals Cr, Fe and Co too low in energy beside many of their compounds, so one that has been made can seem unstable, most of all where that element is among its competing phases.", "r²SCAN can give a metal moments that are too large, or that the real one lacks, and can choose the wrong order."], "caution": "The crystal's structure or ground state is in some doubt; see the notes after the results.", "values": {"mean_charges_e": {"Zr": 1.55, "Fe": -0.02, "Ir": -1.71, "Ga": 0.18}, "mean_basin_volumes_Å3": {"Zr": 12.5, "Fe": 13.3, "Ir": 22.2, "Ga": 13.5}}, "structure": {"cell": {"a": 6.265}, "sites": [["Zr", "4a", 0, 0, 0], ["Fe", "4c", 0.25, 0.25, 0.25], ["Ir", "4d", 0.75, 0.75, 0.75], ["Ga", "4b", 0.5, 0.5, 0.5]], "relaxed_in": "r²SCAN", "starting_structure": "a calculated one from the Open Quantum Materials Database"}, "ground_state": {"method": "r²SCAN", "program": "our DFT code", "energy_above_hull_meV_per_atom": 196, "magnetic_order": "antiferromagnetic"}, "notes_on_the_results": {"notes": ["The remaining notes are on the crystal's structure and ground state.", "In its magnetic order, a distortion strains the crystal by up to 1.5%, which is averaged out in the structure that is given."]}, "run_times": {"this_property": ["Our DFT code, r²SCAN single point with Bader charges (8 atoms, 720 k-points, spin-polarised): 69 s on 4 vCPUs (Intel Xeon)."]}}